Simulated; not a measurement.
{"formula": "AgTa(AsO4)2", "space_group": "P-3m1", "property": "electric field gradients and quadrupole couplings", "method": {"name": "r²SCAN", "program": "dft", "known_error": "In our tests on 74 crystals, 83 quadrupole couplings of various elements lay typically 10% from the measured ones, and within 25% four times in five, though small ones can be far off."}, "notes": ["The gradients are for atoms at rest. Vzz is the tensor's principal value of largest size. A coupling is the size of eQVzz/h, for the isotope's tabulated quadrupole moment Q (Stone, IAEA, INDC(NDS)-0833, 2021). A site's number counts its element's sites in the structure's order.", "Spin–orbit coupling is left out, which can move the gradients at and beside Ta. In our tests it moved some heavy elements' by next to nothing, and Bi's in Bi₂Se₃ by over half.", "The remaining notes are on the crystal's structure and ground state.", "r²SCAN puts Cu's and Ag's filled d levels too high, so such a compound's gap is typically 0.8 to 1.5 eV too narrow, and can close.", "With spin–orbit coupling a gap in r²SCAN is usually too narrow, so it needn't be nearer the real one than the gap without."], "structure": {"cell": {"a": 5.405, "c": 6.601}, "sites": [["Ag", "1a", 0, 0, 0], ["Ta", "1b", 0, 0, 0.5], ["As", "2d", "1/3", "2/3", 0.2171], ["O", "2d", "1/3", "2/3", 0.971], ["O", "6i", 0.1675, 0.8325, 0.3228]], "relaxed_in": "r²SCAN", "starting_structure": "a calculated one from the Alexandria database"}, "values": {"sites": {"Ag": {"Vzz_1e21_V_per_m2": -2.32, "asymmetry": 0.0}, "Ta": {"Vzz_1e21_V_per_m2": 1.39, "asymmetry": 0.0, "isotope": "181Ta", "quadrupole_coupling_size_MHz": 107, "highest_NQR_line_MHz": 22.9}, "As": {"Vzz_1e21_V_per_m2": -14.3, "asymmetry": 0.0, "Vzz_axis": "along c (towards a neighbouring O)", "isotope": "75As", "quadrupole_coupling_size_MHz": 108, "highest_NQR_line_MHz": 53.8}, "O1": {"Vzz_1e21_V_per_m2": 15.4, "asymmetry": 0.0, "isotope": "17O", "quadrupole_coupling_size_MHz": 9.5, "highest_NQR_line_MHz": 2.85}, "O2": {"Vzz_1e21_V_per_m2": 12.4, "asymmetry": 0.16, "isotope": "17O", "quadrupole_coupling_size_MHz": 7.68, "highest_NQR_line_MHz": 2.29}}}, "ground_state": {"method": "r²SCAN", "program": "dft", "energy_above_hull_meV_per_atom": 75, "magnetic_order": "none"}, "notes_on_the_results": {"notes": ["By Löwdin's projections, As's p orbital along the axis of Vzz holds 0.65 electrons, and the two across it 0.66 each on average. These counts move charge from anions to cations, so they compare only between sites with like neighbours, and to about 0.03 electron. In our tests an imbalance of under 0.2 electron followed the gradient poorly."]}, "run_times": {"this_property": ["r²SCAN single point with electric field gradients (12 atoms, 288 k-points): 13 s on 4 vCPUs (AMD EPYC).", "r²SCAN single point (12 atoms, 288 k-points): 14 s on 4 vCPUs (AMD EPYC).", "Together these used 1.8 vCPU-minutes."]}}